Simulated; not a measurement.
{"step": "MoCp2* → Mo(Cp)* + (Cp)*", "abbreviations": {"Cp": "cyclopentadienyl, C5H5"}, "face": "Mo(111)", "about": "Part of a network of reactions for the thermal atomic layer deposition of Mo on itself. The slab was cut from the crystal at rev-vdW-DF2's lattice (a = 3.149 Å), and is 9.7 Å thick, with its lowest 50% of atoms held. In rev-vdW-DF2 its surface energy is 8% above that of the lowest face that was tried, (110). In rev-vdW-DF2's tests of this slab with Cl, CO and an adatom, a finer k-mesh than the energies' moved an energy of adsorption by up to 0.03 eV (1.5%), a wider cell (where the site was the same) by 0.010 eV (0.6%), and more held layers by 0.06 eV (3.7%), where the percentages are of those energies' mean size.", "method": "Plane-wave PAW DFT in our DFT code. rev-vdW-DF2 made the structures and vibrations, from starts that learned potentials proposed, and r²SCAN+rVV10, optB88-vdW and RPBE are single points on those structures. optB88-vdW is close kin to rev-vdW-DF2, so their agreement shows little, and RPBE has no dispersion, so it binds large fragments too weakly. A star marks what is adsorbed. Each fragment is alone in its cell on a clean face, where a film that grows is crowded and rough. Energies are electronic, with no zero-point energy unless they say so. The slab is Mo108, with its lowest 54 atoms held, in a cell of 1.55 nm² by 27.5 Å, with a dipole correction. Its k-mesh is 2×2 shifted for structures and 2×2 shifted for energies, which are extrapolated from a Gaussian smearing of 0.2 eV. Each energy had a search for lower electronic states. rev-vdW-DF2's also tested for a magnet, and the other methods have spin only where it found one. Wavenumbers are with the slab held still, so by the reduced mass the stretch of a bond to one of its atoms is too low, by up to about half where that atom is much the lighter. Reactants and products are each at their lowest found, and apart, from runs that aren't among those timed here. Atoms count as bonded within 1.22 times the sum of their covalent radii plus 0.1 Å, and hollows of different stacking aren't told apart.", "search": "The learned potential PET-MAD began 32 scans, and refined the lowest, which it also tried at 24 other places. Another learned potential climbed from 32 copies of the lowest tops. DFT tried 3 of the lowest paths, and a lower one may exist. Moves between sites and conformers are taken to be faster than the step. One calculator jumped between all these structures, which is the likely cause of any warning on its trajectory's energy.", "known_errors": ["Against 15 barriers of small molecules on Ru, Rh, Ir and NiAl, derived from measurements (three are those of functionals that match molecular beams, one of them RPBE), the mean absolute error was 0.41 eV (46% of the mean size) in rev-vdW-DF2, 0.50 (55%) in r²SCAN+rVV10, 0.35 (39%) in optB88-vdW and 0.16 (18%) in RPBE. On average rev-vdW-DF2 put the 7 from the gas 0.56 eV (77%) too low, the 5 splittings on the surface 0.29 eV (31%) too low and the 3 recombinations 0.28 eV (22%) too high. In rev-vdW-DF2, 29 differences between them of over 0.2 eV (0.87 on average) were 58% off, and 86% had the right sign. So rev-vdW-DF2 missed our pass mark (0.2 eV and 25%, with differences under 50% off and 85% right in sign). RPBE met it. Trends between faces are barely tested. No measured case had a halogen, a precursor or a large ligand, or was on Mo or a silicide.", "In all 26 whole reactions that were checked against tabulated enthalpies (of metal halides, carbonyls and RuO₄), all four methods put the way from the gaseous precursor to the film too far uphill, by a mean 1.6 to 1.9 eV a molecule (47% to 57% of the mean size). Their spread doesn't show this error, and how it's shared among the steps is unknown.", "A random 162 steps were searched again on PET-MAD alone, about three times as hard and from another seed. In rev-vdW-DF2 its top was over 0.1 eV lower (about 14% of a typical barrier) in 24, and that much higher in 11. Only 10 of the lower ones were converged saddles that lead to the products, and those were at most 0.5 eV lower.", "As a test of the program alone, VASP made r²SCAN+rVV10 single points on the same structures for 1099 steps of smaller fragments without spin. Its barriers differed from our DFT code's by a mean 0.004 eV (0.6% of their mean size), and by at most 0.03."], "outcome": "The top is a saddle that was converged on DFT's forces, with a negative curvature along its mode. DFT relaxations from its two sides gave the structures before and after it. Those could stop at 0.05 eV/Å, so either may be a shelf and no true minimum.", "top_above_the_reactants_eV": {"rev-vdW-DF2": 0.53, "r²SCAN+rVV10": 0.53, "optB88-vdW": 0.55, "RPBE": 0.59, "range": "0.06 eV, 11% of their mean size (0.02 eV without RPBE)"}, "reaction_energy_eV": {"rev-vdW-DF2": -0.63, "r²SCAN+rVV10": -0.63, "optB88-vdW": -0.76, "RPBE": -1.24, "range": "0.61 eV, 75% of their mean size (0.13 eV without RPBE)", "signs": "agree"}, "rates": {"about": "By transition-state theory, at kT/h over the highest in free energy of the top and the two sides, with no tunnelling, diffusion or count of equivalent paths. Where two fragments meet, a constant is per site, and is to be multiplied by both coverages. The adsorbate's atoms vibrate harmonically on a rigid slab, with imaginary modes and those under 50 cm⁻¹ raised to that, which understates the entropy of what is loosely bound.", "°C": [200, 300, 400], "forward": {"rev-vdW-DF2_zero_point_change_to_the_top_eV": -0.11, "rev-vdW-DF2_prefactor_over_the_top_at_300_°C_per_s": "5.7e+12", "log10_rate_constant_per_s": {"rev-vdW-DF2": [8.2, 9.1, 9.7], "r²SCAN+rVV10": [8.3, 9.1, 9.7], "optB88-vdW": [8.0, 8.8, 9.5], "RPBE": [7.6, 8.6, 9.2], "range": [0.7, 0.5, 0.5], "range_without_RPBE": [0.3, 0.3, 0.2]}}, "backward": {"rev-vdW-DF2_zero_point_change_to_the_top_eV": -0.23, "rev-vdW-DF2_prefactor_over_the_top_at_300_°C_per_s": "2.5e+11", "log10_rate_constant_per_s": {"rev-vdW-DF2": [1.5, 3.3, 4.5], "r²SCAN+rVV10": [1.5, 3.3, 4.5], "optB88-vdW": [-0.2, 1.9, 3.4], "RPBE": [-5.6, -2.6, -0.5], "range": [7.1, 5.9, 5.0], "range_without_RPBE": [1.7, 1.4, 1.1]}}}, "in_rev-vdW-DF2": {"apart": {"MoCp2*": "Mo to 7 Mo; C to 1 Mo (×7); C to 2 Mo (×2); H to 1 Mo", "Mo(Cp)*": "Mo to 7 Mo", "(Cp)*": "C to 1 Mo (×5)"}, "along_the_path": {"before": {"eV_against_the_top_on_the_structures_mesh": -0.5, "parting_Mo1–C2_Å": 2.64, "bonded": "Mo to 7 Mo; C to 1 Mo (×7); C to 2 Mo (×2); H to 1 Mo"}, "top": {"eV_against_the_top_on_the_structures_mesh": 0.0, "parting_Mo1–C2_Å": 3.13, "bonded": "Mo to 7 Mo; C to 1 Mo (×5); C to 2 Mo (×4); H to 1 Mo"}, "after": {"eV_against_the_top_on_the_structures_mesh": -0.21, "parting_Mo1–C2_Å": 3.54, "bonded": "Mo to 7 Mo; C to 1 Mo (×5); C to 2 Mo (×4); H to 1 Mo (×2)"}}, "at_the_top": {"bonds_to_the_slab_Å": {"Mo1–Mo(s)": [2.51, 2.63, 2.66, 2.77, 3.02, 3.03, 3.06], "C2–Mo(s)": [2.31], "C4–Mo(s)": [2.36], "C6–Mo(s)": [2.46, 2.61], "C8–Mo(s)": [2.54, 2.57], "C10–Mo(s)": [2.35], "C12–Mo(s)": [2.55, 2.65], "C14–Mo(s)": [2.24, 2.44], "H15–Mo(s)": [2.14], "C16–Mo(s)": [2.37], "C18–Mo(s)": [2.52]}, "own_bonds_Å": {"C2–C4": 1.43, "C4–C6": 1.47, "C6–C8": 1.46, "C2–C10": 1.43, "C8–C10": 1.45, "Mo1–C12": 2.56, "C12–C14": 1.5, "C14–C16": 1.48, "Mo1–C18": 2.58, "C16–C18": 1.44, "Mo1–C20": 2.17, "C12–C20": 1.46, "C18–C20": 1.46}, "bader_charge_e": -1.49, "bader_charges_e": {"Mo1": 0.28, "C2": -0.15, "C4": -0.14, "C6": -0.24, "C8": -0.2, "C10": -0.14, "C12": -0.25, "C14": -0.3, "C16": -0.17, "C18": -0.2, "C20": -0.22}, "work_function_eV": {"clean": 4.27, "with_it": 3.69}, "d_band_centre_of_the_bonded_atoms_when_clean_eV": -0.17, "largest_move_of_a_slab_atom_Å": 0.29, "wavenumbers_cm-1": "97i 56 115 132 134 140 152 180 185 200 203 248 261 319 334 524 541 544 584 621 661 680 722 727 736 744 761 783 804 831 838 860 867 881 898 966 971 974 1004 1010 1013 1019 1040 1138 1153 1187 1227 1258 1290 1302 1315 1351 1353 2583 2593 2811 2904 3061 3080 3093 3094 3120 3143", "structure_Å": "Mo1 0.00 0.00 0.91; C2 2.21 1.46 2.59; H3 1.38 1.08 3.19; C4 2.32 2.79 2.08; H5 1.60 3.59 2.21; C6 3.69 3.01 1.59; H7 4.22 3.96 1.89; C8 4.35 1.71 1.71; H9 5.44 1.59 1.88; C10 3.42 0.76 2.27; H11 3.67 -0.25 2.56; C12 -1.51 -1.81 1.90; H13 -1.21 -2.86 2.12; C14 -2.94 -1.54 1.54; H15 -3.67 -2.27 1.99; C16 -3.13 -0.11 1.88; H17 -4.12 0.33 2.00; C18 -1.95 0.39 2.54; H19 -1.93 1.30 3.13; C20 -1.00 -0.70 2.71; H21 -0.30 -0.81 3.53; Mo(s) 0.04 -0.01 -1.60; Mo(s) 0.01 2.56 -0.69; Mo(s) 2.24 -1.35 -0.68; Mo(s) -2.26 -1.36 -0.59; Mo(s) -2.19 1.26 0.19; Mo(s) 0.05 -2.65 0.07; Mo(s) 2.26 1.26 0.29; Mo(s) 4.46 2.53 -0.70; Mo(s) -4.52 -2.66 0.06"}}, "notes": ["Whatever has over nine atoms other than H is in a wider cell than the rest. Each energy is taken against its own cell's clean slab."], "doubts": ["Some of these results are doubtful; see the notes after them."], "notes_on_the_results": {"doubts": ["MoCp2* has a ring that lies on the slab, and holds its Mo by only one carbon, so it's well on the way to splitting."]}, "run_times": ["a search for a fragment's poses with the learned potential PET-MAD (129 atoms): 2,123 s on 16 vCPUs (Intel Xeon).", "a search for a step's saddles with the learned potential PET-MAD (129 atoms): 2,118 s on 16 vCPUs (AMD EPYC).", "rev-vdW-DF2 search for a saddle and its ends in our DFT code, with the learned potential PET-MAD choosing the steps, 2 runs (129 atoms): 1,300 to 1,823 s each on 16 vCPUs (AMD EPYC).", "rev-vdW-DF2 relaxation of a slab in our DFT code (108 atoms): 110 s on 16 vCPUs (AMD EPYC).", "rev-vdW-DF2 single point on a slab in our DFT code, with a search for lower electronic states, 3 runs (108 to 129 atoms): 54 to 739 s each on 16 vCPUs (AMD EPYC).", "r²SCAN+rVV10 single point on a slab in our DFT code, with a search for lower electronic states, 2 runs (108 to 129 atoms): 330 to 954 s each on 16 vCPUs (Intel Xeon).", "optB88-vdW single point on a slab in our DFT code, with a search for lower electronic states, 2 runs (108 to 129 atoms): 64 to 129 s each on 16 vCPUs (AMD EPYC, Intel Xeon).", "RPBE single point on a slab in our DFT code, with a search for lower electronic states, 2 runs (108 to 129 atoms): 70 to 200 s each on 16 vCPUs (AMD EPYC, Intel Xeon).", "searches for saddles and their ends with a learned potential, and not DFT (129 atoms): 47 s on one shared H100.", "rev-vdW-DF2 force constants of an adsorbate by finite differences in our DFT code, 4 runs (129 atoms): 1,170 to 2,485 s each on 16 vCPUs (AMD EPYC, Intel Xeon)."]}